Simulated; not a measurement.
{"formula": "K4CuAuSb2", "space_group": "C2/m", "property": "Mössbauer parameters", "of": {"nucleus": "121Sb"}, "method": {"name": "r²SCAN+rVV10", "program": "dft", "known_error": "In our tests its isomer shifts missed 16 measured ones by 0.5 mm/s on average, and its quadrupole couplings missed 83 measured ones of various elements, three of them Sb's, by 10% in the median."}, "notes": ["The parameters are for atoms at rest. Velocities are for the γ ray of 37.13 keV. The coupling is eQVzz, for the ground level's tabulated quadrupole moment Q of −543 mb (Stone, IAEA, INDC(NDS)-0833, 2021).", "The isomer shift is against InSb, from the density at the nucleus by a straight line that is fitted to the measured shifts of 16 sites. In our tests that line put InSb itself at +0.47 mm/s, and not at zero. How well it ranks similar crystals hasn't been tested.", "Spin–orbit coupling is left out, which can move the gradients at and beside Au and Sb. In our tests it moved some heavy elements' by next to nothing, and Bi's in Bi₂Se₃ by over half.", "The remaining notes are on the crystal's structure and ground state.", "The gap in r²SCAN+rVV10 is typically 20 to 30% too narrow, by our tests."], "structure": {"cell": {"a": 7.911, "b": 10.411, "c": 6.234, "beta": 91.29}, "sites": [["K", "8j", 0.1585, 0.3302, 0.2548], ["Cu", "2a", 0, 0, 0], ["Au", "2c", 0, 0, 0.5], ["Sb", "4i", 0.2595, 0, 0.2363]], "relaxed_in": "r²SCAN+rVV10", "starting_structure": "a calculated one from the Open Quantum Materials Database"}, "values": {"sites": {"Sb": {"isomer_shift_mm_per_s": 1.25, "quadrupole_coupling_mm_per_s": -5.48, "Vzz_1e21_V_per_m2": 12.5, "asymmetry": 0.28, "Vzz_axis": "towards a neighbouring Au"}}}, "ground_state": {"method": "r²SCAN+rVV10", "program": "dft", "energy_above_hull_meV_per_atom": 18, "magnetic_order": "none"}, "notes_on_the_results": {"notes": ["By Löwdin's projections, Sb's valence shell holds 1.72 s and 4.52 p electrons, of which the p orbital along the axis of Vzz holds 1.39 electrons, and the two across it 1.57 each on average. These counts move charge from anions to cations, so they compare only between sites with like neighbours, and to about 0.03 electron. In our tests an imbalance of under 0.2 electron followed the gradient poorly. In a few test crystals an s electron was worth about −19 mm/s of shift, and a p electron +1."]}, "run_times": {"this_property": ["r²SCAN+rVV10 single point with electric field gradients (8 atoms, 144 k-points): 28 s on 4 vCPUs (Intel Xeon).", "r²SCAN+rVV10 single point (8 atoms, 144 k-points): 30 s on 4 vCPUs (Intel Xeon).", "Together these used 3.9 vCPU-minutes."]}}